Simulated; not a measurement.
{"formula": "BaNpO2(PO4)·H2O", "space_group": "P2_1/c", "property": "magnetic ground state among collinear orders", "method": {"name": "r²SCAN", "program": "dft", "known_error": "On compounds of Ce, Yb and the actinides in our tests, it told rightly whether a magnet has a net moment or is an antiferromagnet in 29 of 41, and gave moments to 30 of 43 that have no magnetic order."}, "notes": ["The moments are spins alone, and a site's is that within a sphere whose radius is about 0.4 of its atom's shortest bond.", "A label such as O2 counts that element's sites, in the structure's order.", "The values with spin–orbit coupling rest on a further run, with no atom moved and the spins started along c. All the others leave it out. A small change in an actinide's spin doesn't show that the coupling matters little.", "A partly filled 5f shell has several states in r²SCAN, and a calculation can end in one that is up to 0.1 eV per atom above the lowest, with another gap and another ranking of the magnetic orders.", "The moments on neptunium are the spins alone, without the orbital moment, which opposes the spin and is usually as large or larger. The real moments on neptunium, and their order, may be quite different, or they may vanish.", "r²SCAN puts the filled 5f levels of neptunium too high and the empty ones too low, so the real gap may be much wider than r²SCAN's, as it was by 1.5 to 2 eV in our tests of three dioxides.", "With spin–orbit coupling a gap in r²SCAN is usually too narrow, so it needn't be nearer the real one than the gap without."], "caution": "Some of these results are doubtful; see the notes after them.", "structure": {"cell": {"a": 6.85, "b": 7.082, "c": 13.221, "beta": 102.56}, "sites": [["Ba", "4e", 0.0718, 0.0576, 0.3537], ["Np", "4e", 0.4724, 0.2303, 0.1788], ["H", "4e", 0.1098, 0.0681, 0.9788], ["H", "4e", 0.1528, 0.5394, 0.3848], ["P", "4e", 0.4166, 0.7149, 0.077], ["O", "4e", 0.0732, 0.0637, 0.904], ["O", "4e", 0.2022, 0.2328, 0.6735], ["O", "4e", 0.2052, 0.6524, 0.0291], ["O", "4e", 0.2497, 0.7041, 0.3048], ["O", "4e", 0.4262, 0.6057, 0.6452], ["O", "4e", 0.4492, 0.2372, 0.5009], ["O", "4e", 0.478, 0.0639, 0.3408]], "relaxed_in": "r²SCAN", "starting_structure": "a calculated one from the Materials Project"}, "values": {"magnetic_order": "antiferromagnetic", "kind_of_order_is_decided_in_this_method": false, "net_moment_μB_per_formula_unit": 0.0, "site_moments_μB": {"Np": [1.59, -1.59], "O2": [0.09, -0.09], "O4": [0.08, -0.08]}, "with_spin_orbit": {"sizes_of_spin_moments_μB": {"Np": 1.47}}, "without_it_on_the_same_k_points": {"sizes_of_spin_moments_μB": {"Np": 1.59}}, "list_of_orders": [{"order": "spins opposed in all of the Np–Np pairs at 3.99 Å, none at 5.82 Å and all at 6.85 Å", "energy_meV_per_magnetic_atom": -0.4}, {"order": "spins opposed in all of the Np–Np pairs at 3.99 Å, all at 5.82 Å and all at 6.85 Å", "energy_meV_per_magnetic_atom": -0.3}, {"order": "spins opposed in half of the Np–Np pairs at 3.99 Å, none at 5.82 Å and all at 6.85 Å", "energy_meV_per_magnetic_atom": -0.3}, {"order": "spins opposed in all of the Np–Np pairs at 3.99 Å, none at 5.82 Å and none at 6.85 Å", "energy_meV_per_magnetic_atom": -0.2}, {"order": "the ground state's order (spins opposed in all of the Np–Np pairs at 3.99 Å, all at 5.82 Å and none at 6.85 Å)", "energy_meV_per_magnetic_atom": -0.2}, {"order": "parallel spins", "energy_meV_per_magnetic_atom": 0}]}, "ground_state": {"method": "r²SCAN", "program": "dft", "energy_above_hull_meV_per_atom": 0}, "notes_on_the_results": {"notes": ["By their coarse meshes of k-points, the list's energies can be several meV off.", "The lowest orders that were compared lie within 1 meV per magnetic atom of each other, so in this method the crystal would order only below about 10 K, if at all, unless other pairs of spins couple more strongly.", "The magnetic order is undecided, since the lowest states are too close to rank with confidence. One of them has a net moment of 1.0 μB per formula unit, and the values are for another. Spins are opposed in all of the Np–Np pairs at 3.99 Å. The spins form alternating (010) layers, 3.5 Å apart.", "This is the lowest state found from 15 collinear starts. The list's distances and energies, per Np, are from rougher runs with fewer k-points, on the structure relaxed from parallel spins. With the full k-points, and relaxed only where that promised a gain, this state lies 0.1 meV per Np below parallel spins. Relaxing this order promised next to no gain, so its structure is the one to which the parallel start relaxed. The order that is lowest in the list has no final run to set against this one, so the pattern of the opposed spins is in doubt. The gap depends on the order: in r²SCAN and on the same k-points, another state, with a net moment of 1.0 μB per formula unit, has a gap that is 0.07 eV narrower. The list leaves out further states, from −0.2 up.", "The ground state's band edges weren't searched for again with spin–orbit coupling, so its gap with that may be too wide."]}}